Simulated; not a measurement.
{"formula": "WMoS4", "space_group": "P-6m2", "property": "point defect", "of": {"defect": "Nb on W's site"}, "method": {"name": "r²SCAN+rVV10 supercell at one k-point, searched from several starting structures in PBEsol, corrected for its size, and set against HSE06's band edges", "program": "VASP 6.6.1, with our DFT code for the band edges and the permittivity, and pydefect 0.10.1 for the correction", "known_error": "Twenty-four acceptors' levels were 0.26 eV from measured ones on average, and mostly too deep; formation energies were 0.5 eV off for Schottky and Frenkel pairs, nearly all in halides, and a like calculation of neutral oxygen vacancies was 0.8 eV off."}, "notes": ["Charges from +1 to −1 were calculated, in a supercell of 54 atoms whose images lie 9.5 Å apart. There, at one mean-value k-point, away from Γ, VASP relaxed eight defect structures with PBEsol, and then, with r²SCAN+rVV10, the best at each charge that the defect held. A relaxation stops, often at its first step in the second functional, once it is predicted to gain under 4 meV more in the first or 8 meV in the second, and that gain is counted. One that runs out of steps may have up to 50 meV left. The size correction (after Kumagai and Oba) uses a static permittivity of 5.6 to 14.1 by axis.", "Where Nb has a partly filled d or f shell, its levels are less sure, since r²SCAN misplaces such a shell.", "Only the nearest neighbours are listed, so longer bonds may be left out."], "caution": "The crystal's structure or ground state is in some doubt; see the notes after the results.", "values": {"host_band_gap_eV": 1.37, "stable_charges": [0, -1], "transition_levels": [{"charges": "0/-1", "above_valence_band_eV": 0.09, "below_conduction_band_eV": 1.28, "kind": "shallow acceptor"}], "formation_energy_with_fermi_level_at_valence_band_top_eV": {"0": 0.35, "-1": 0.44}, "formation_energy_with_fermi_level_in_mid_gap_eV": -0.24, "growth_for_these_energies": {"favours_the_defect": "most", "chemical_potentials_from_elements_at_0_K_eV": {"Nb": -3.24, "W": -2.31}, "in_equilibrium_with": ["solid MoS₂ from the Materials Project", "solid NbS₂ from the Materials Project"]}}, "structure": {"cell": {"a": 3.171, "c": 12.464}, "sites": [["W", "1a", 0, 0, 0], ["Mo", "1d", "1/3", "2/3", 0.5], ["S", "2g", 0, 0, 0.3751], ["S", "2h", "1/3", "2/3", 0.1253]], "relaxed_in": "r²SCAN+rVV10", "starting_structure": "a calculated one from the Alexandria database"}, "ground_state": {"method": "r²SCAN+rVV10", "program": "our DFT code", "energy_above_hull_meV_per_atom": 0, "magnetic_order": "none"}, "notes_on_the_results": {"notes": ["Aligned by the mean electrostatic potential, HSE06's valence-band top lies 0.25 eV below r²SCAN+rVV10's, and its conduction-band bottom 0.09 eV above r²SCAN+rVV10's, whose gap is 1.02 eV with the supercell's settings. These values leave out spin–orbit coupling, which narrows the ground state's gap by 0.02 eV. Unless it is said below, a deep level stays put while those edges move, so its depth changes by that edge's shift.", "The level (0/−1) is shallow: no deeper state of its hole was found by a search that began in PBEsol, and a hydrogen-like model with a calculated band mass of 0.71 free-electron masses binds it by roughly 0.09 eV.", "At a charge of −1, it has 6 S at 2.45 Å, where W had 6 S at 2.41 Å.", "With the Fermi level less than 0.93 eV below the conduction-band bottom its energy is below zero, so it would form until it had pushed the Fermi level back.", "The remaining notes are on the crystal's structure and ground state.", "The crystal's relaxation began in space group P3m1 with 6 atoms in the primitive cell, and ended within 0.03 Å of the higher symmetry of space group P-6m2.", "At its size, the gap in r²SCAN+rVV10 is typically 20 to 40% too narrow, by our tests, and can be under half the real one."]}, "run_times": {"this_property": ["Our DFT code, r²SCAN single point, 2 runs (6 atoms): 5 s (98 k-points) and 8 s (432 k-points) on 4 vCPUs (AMD EPYC).", "Our DFT code, r²SCAN single point with band energies, 3 runs (6 atoms, 225 k-points): from 5 s (bands at 17 k-points) to 13 s (bands at 179 k-points) on 4 vCPUs (AMD EPYC), summing to 24 s.", "Our DFT code, HSE06 single point with band energies (6 atoms, 225 k-points, bands at 1 k-point): 37 s on 16 vCPUs (AMD EPYC).", "Our DFT code, HSE06 single point (6 atoms, 225 k-points): 27 s on 16 vCPUs (AMD EPYC).", "Our DFT code, r²SCAN DFPT Γ-point phonons, permittivity and Born charges with their ground state (6 atoms, 225 k-points, 4,704-point non-uniform k-mesh for the field's response in a reduced basis): 7.6 min on 16 vCPUs (AMD EPYC).", "pydefect, finite-size charge corrections, 7 runs: 2 to 4 s each on 4 vCPUs (AMD EPYC), summing to 18 s.", "Its runs, timed or not, include those on the perfect crystal, and any on an element, but not those behind its hull of competing phases."]}}